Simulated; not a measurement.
{"formula": "Ce3Ga3Ge2O10S3", "space_group": "C2", "property": "a calculation that gave no result", "of": "the band gap in the modified Becke–Johnson potential, a semilocal stand-in for a hybrid", "method": {"name": "the mBJ potential, starting from the crystal as relaxed in r²SCAN", "program": "VASP 6.6.1", "in_general": "Tran and Blaha's potential (2009) is made for gaps. It is self-consistent on the ground state's structure and magnetic order, without spin–orbit coupling. In our tests against measured gaps, it erred by 0.2 eV without bias for 29 common s–p semiconductors, where r²SCAN was 0.55 too low. mBJ averaged 0.7 too low for wide-gap insulators, 0.4 for empty d shells and 1.3 for copper(I). Open d shells can be far off. VASP gives the potential and its levels, and our own scripts find the band edges.", "caveats": ["The starting structure is from Yan et al., Dalton Transactions, 2025, doi:10.1039/d5dt01100k."]}, "notes": ["Its times may leave out other runs that it had begun."], "structure": {"cell": {"a": 22.955, "b": 10.11, "c": 14.842, "beta": 130.25}, "sites": [["Ce", "4c", 0.0085, 0, 0.1332], ["Ce", "4c", 0.0139, 0.0047, 0.639], ["Ce", "4c", 0.1777, 0.4421, 0.8019], ["Ce", "4c", 0.1798, 0.4254, 0.3051], ["Ce", "4c", 0.1895, 0.4665, 0.5643], ["Ce", "4c", 0.1928, 0.4664, 0.0674], ["Ga", "2a", 0, 0.4446, 0], ["Ga", "2b", 0, 0.4416, 0.5], ["Ga", "4c", 0.0003, 0.4436, 0.2487], ["Ga", "4c", 0.0938, 0.7283, 0.5925], ["Ga", "4c", 0.0941, 0.7288, 0.3429], ["Ga", "4c", 0.0955, 0.7275, 0.0964], ["Ga", "4c", 0.0952, 0.7277, 0.8473], ["Ge", "4c", 0.1658, 0.1326, 0.4107], ["Ge", "4c", 0.1667, 0.1334, 0.6713], ["Ge", "4c", 0.1666, 0.1352, 0.1737], ["Ge", "4c", 0.1669, 0.1355, 0.9094], ["O", "2a", 0, 0.8078, 0], ["O", "2b", 0, 0.8125, 0.5], ["O", "4c", 0.0009, 0.8102, 0.7522], ["O", "4c", 0.0781, 0.0579, 0.3414], ["O", "4c", 0.0794, 0.0607, 0.5579], ["O", "4c", 0.0805, 0.0567, 0.068], ["O", "4c", 0.0815, 0.0588, 0.8514], ["O", "4c", 0.0873, 0.5451, 0.5848], ["O", "4c", 0.0878, 0.545, 0.8411], ["O", "4c", 0.0888, 0.5447, 0.0901], ["O", "4c", 0.0886, 0.5454, 0.3371], ["O", "4c", 0.163, 0.1106, 0.7867], ["O", "4c", 0.1704, 0.2991, 0.4438], ["O", "4c", 0.1718, 0.1554, 0.2977], ["O", "4c", 0.1716, 0.3013, 0.1498], ["O", "4c", 0.1731, 0.3026, 0.661], ["O", "4c", 0.1729, 0.3041, 0.9336], ["O", "4c", 0.2461, 0.0367, 0.512], ["O", "4c", 0.248, 0.0419, 0.7281], ["O", "4c", 0.2478, 0.0428, 0.233], ["O", "4c", 0.2485, 0.0455, 0.0157], ["S", "4c", 0.0081, 0.3158, 0.1323], ["S", "4c", 0.0097, 0.3175, 0.6356], ["S", "4c", 0.1537, 0.8087, 0.2788], ["S", "4c", 0.1552, 0.7939, 0.7801], ["S", "4c", 0.16, 0.7824, 0.5341], ["S", "4c", 0.1638, 0.7797, 0.0399]], "relaxed_in": "r²SCAN", "starting_structure": "a measured one, from a paper's table"}, "notes_on_the_results": {"notes": ["It was stopped before it finished."]}, "run_times": {"this_calculation": ["VASP, mBJ ground state and band-edge search, including its r²SCAN start, unfinished (84 atoms, 18 k-points, spin-polarised): 20 h on 60 vCPUs (AMD EPYC)."]}}